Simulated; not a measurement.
{"formula": "Zn2Sn3O8", "space_group": "P6_3mc", "property": "phonon spectrum", "method": {"name": "harmonic phonons by finite displacements in r²SCAN", "program": "The DFT code for the forces and phonopy 4.13 for the interpolation, with our own scripts for the force constants and sums", "known_error": "In our tests of r²SCAN on insulators without moments, the highest optical frequency at Γ, without any longitudinal shift, was typically 1.3% from the measured one (91 crystals) and the entropy at 298 K 1.2% (62), with nine in ten within about 6 and 4%, but one soft polar mode was 30% too low."}, "notes": ["The force constants are from frozen waves at 4 distinct wavevectors, on a superlattice that is at least 12 Å across.", "The LO–TO splitting is from Born charges and ε∞ found by perturbation theory with r²SCAN.", "The sums over the modes are given whether or not the crystal survives to each temperature, and leave out anharmonicity and thermal expansion.", "An instability between the calculated wavevectors could be missed, as could a weak one to a uniform strain.", "The Debye temperature is that of a Debye spectrum with the same mean frequency, and can lie far from the usual one, which rests on the sound waves.", "The dispersion's lines are in the reciprocal axes of the conventional cell, and run from Γ up to the wave that doubles the primitive cell. A point with * is interpolated, which is least sure for the lowest branches, and can make a real mode imaginary. At ζ = 0 the longitudinal modes have their shift for that direction.", "The values leave out spin–orbit coupling.", "The remaining notes are on the crystal's structure and ground state.", "The gap of an oxide of Zn, Cd, In or tetravalent Sn in r²SCAN is often half the real one."], "caution": "The crystal's structure or ground state is in some doubt; see the notes after the results.", "values": {"has_imaginary_modes": false, "highest_frequency_cm-1": 671, "optical_frequencies_at_gamma_cm-1": [56, 56, 110, 111, 112, 112, 114, 114, 116, 139, 139, 147, 147, 149, 151, 154, 154, 156, 156, 158, 197, 244, 244, 260, 260, 272, 272, 284, 284, 287, 294, 334, 334, 342, 342, 357, 363, 392, 397, 397, 412, 412, 413, 427, 443, 443, 455, 457, 457, 469, 470, 470, 490, 490, 511, 512, 521, 521, 537, 537, 540, 540, 561, 561, 564, 564, 564, 614, 615, 615, 619, 619, 623, 644, 671], "frequencies_at_zone_boundary_cm-1": {"A": [37, 37, 37, 37, 80, 80, 113, 113, 116, 116, 116, 116, 139, 139, 139, 139, 143, 143, 158, 158, 158, 158, 207, 207, 251, 251, 251, 251, 278, 278, 278, 278, 294, 294, 338, 338, 338, 338, 366, 366, 402, 402, 405, 405, 405, 405, 447, 447, 447, 447, 458, 458, 485, 485, 485, 485, 497, 497, 516, 516, 532, 532, 532, 532, 566, 566, 566, 566, 568, 568, 617, 617, 617, 617, 620, 620, 670, 670], "M": [62, 84, 87, 88, 93, 95, 98, 112, 115, 116, 137, 140, 142, 142, 150, 154, 162, 162, 173, 183, 196, 199, 204, 218, 221, 222, 223, 231, 247, 252, 259, 266, 271, 274, 329, 331, 334, 347, 376, 391, 394, 409, 418, 420, 433, 439, 448, 449, 452, 452, 461, 471, 473, 487, 488, 497, 502, 505, 510, 518, 532, 535, 542, 553, 564, 577, 579, 581, 588, 602, 609, 611, 615, 626, 629, 637, 649, 651], "L": [74, 74, 91, 91, 94, 94, 98, 98, 120, 120, 136, 136, 145, 145, 147, 147, 165, 165, 179, 179, 197, 197, 210, 210, 222, 222, 227, 227, 256, 256, 257, 257, 272, 272, 333, 333, 339, 339, 383, 383, 403, 403, 418, 418, 436, 436, 442, 442, 448, 448, 470, 470, 486, 486, 494, 494, 506, 506, 515, 515, 534, 534, 541, 541, 565, 565, 578, 578, 606, 606, 606, 606, 622, 622, 631, 631, 649, 649]}, "dispersion_cm-1": {"(ζ, 0, 0)": {"ζ = 0": [0, 0, 0, 56, 56, 110, 111, 112, 112, 114, 114, 116, 139, 139, 147, 148, 149, 151, 154, 154, 156, 157, 159, 197, 244, 244, 260, 266, 271, 272, 284, 284, 287, 294, 334, 342, 342, 353, 357, 363, 392, 397, 410, 412, 412, 413, 427, 443, 455, 457, 457, 469, 470, 470, 484, 490, 511, 512, 521, 521, 535, 537, 537, 540, 547, 561, 561, 564, 564, 614, 615, 615, 619, 619, 623, 644, 654, 671], "ζ = 1/4*": [35, 53, 75, 90, 96, 100, 102, 110, 112, 114, 119, 125, 141, 141, 147, 149, 152, 158, 161, 164, 169, 170, 177, 190, 241, 242, 252, 256, 259, 264, 273, 273, 278, 286, 332, 339, 342, 345, 368, 378, 395, 409, 413, 415, 419, 428, 435, 443, 443, 451, 460, 466, 476, 487, 490, 494, 502, 515, 519, 524, 529, 530, 539, 544, 562, 566, 568, 570, 576, 611, 611, 616, 618, 620, 627, 640, 652, 662], "ζ = 1/2": [62, 84, 87, 88, 93, 95, 98, 112, 115, 116, 137, 140, 142, 142, 150, 154, 162, 162, 173, 183, 196, 199, 204, 218, 221, 222, 223, 231, 247, 252, 259, 266, 271, 274, 329, 331, 334, 347, 376, 391, 394, 409, 418, 420, 433, 439, 448, 449, 452, 452, 461, 471, 473, 487, 488, 497, 502, 505, 510, 518, 532, 535, 542, 553, 564, 577, 579, 581, 588, 602, 609, 611, 615, 626, 629, 637, 649, 651]}, "(ζ, ζ, 0)": {"ζ = 0": [0, 0, 0, 56, 56, 110, 111, 112, 112, 114, 114, 116, 139, 139, 147, 148, 149, 151, 154, 154, 156, 157, 159, 197, 244, 244, 260, 266, 271, 272, 284, 284, 287, 294, 334, 342, 342, 353, 357, 363, 392, 397, 410, 412, 412, 413, 427, 443, 455, 457, 457, 469, 470, 470, 484, 490, 511, 512, 521, 521, 535, 537, 537, 540, 547, 561, 561, 564, 564, 614, 615, 615, 619, 619, 623, 644, 654, 671], "ζ = 1/3*": [73, 73, 76, 101, 102, 102, 115, 121, 121, 127, 137, 137, 142, 147, 147, 160, 160, 161, 172, 172, 196, 196, 200, 207, 225, 225, 237, 241, 241, 243, 254, 254, 274, 274, 317, 330, 334, 362, 380, 380, 412, 412, 417, 430, 435, 435, 442, 442, 460, 466, 466, 476, 476, 480, 487, 487, 495, 497, 502, 502, 539, 549, 549, 551, 566, 579, 583, 583, 597, 597, 610, 610, 624, 624, 626, 631, 646, 646], "ζ = 1/2": [62, 84, 87, 88, 93, 95, 98, 112, 115, 116, 137, 140, 142, 142, 150, 154, 162, 162, 173, 183, 196, 199, 204, 218, 221, 222, 223, 231, 247, 252, 259, 266, 271, 274, 329, 331, 334, 347, 376, 391, 394, 409, 418, 420, 433, 439, 448, 449, 452, 452, 461, 471, 473, 487, 488, 497, 502, 505, 510, 518, 532, 535, 542, 553, 564, 577, 579, 581, 588, 602, 609, 611, 615, 626, 629, 637, 649, 651]}, "(0, 0, ζ)": {"ζ = 0": [0, 0, 0, 56, 56, 110, 111, 112, 112, 114, 114, 116, 139, 139, 147, 147, 149, 152, 154, 154, 156, 156, 197, 209, 244, 244, 260, 260, 271, 271, 284, 284, 287, 299, 334, 334, 342, 342, 363, 367, 392, 397, 397, 412, 412, 413, 443, 443, 455, 457, 457, 466, 470, 470, 475, 490, 490, 511, 521, 521, 537, 537, 540, 540, 561, 561, 564, 564, 564, 569, 614, 615, 615, 619, 619, 625, 670, 671], "ζ = 1/4*": [19, 19, 43, 50, 50, 104, 111, 113, 113, 115, 115, 115, 138, 138, 143, 144, 144, 149, 156, 156, 157, 157, 202, 209, 246, 246, 257, 257, 274, 274, 282, 282, 289, 298, 335, 335, 341, 341, 364, 367, 395, 399, 399, 410, 410, 410, 444, 444, 453, 453, 456, 462, 477, 477, 482, 489, 489, 513, 513, 520, 534, 534, 536, 536, 563, 563, 566, 566, 566, 569, 615, 616, 616, 618, 618, 624, 670, 671], "ζ = 1/2": [37, 37, 37, 37, 80, 80, 113, 113, 116, 116, 116, 116, 139, 139, 139, 139, 143, 143, 158, 158, 158, 158, 207, 207, 251, 251, 251, 251, 278, 278, 278, 278, 294, 294, 338, 338, 338, 338, 366, 366, 402, 402, 405, 405, 405, 405, 447, 447, 447, 447, 458, 458, 485, 485, 485, 485, 497, 497, 516, 516, 532, 532, 532, 532, 566, 566, 566, 566, 568, 568, 617, 617, 617, 617, 620, 620, 670, 670]}}, "density_of_states": {"bin_width_cm-1": 40, "percent_of_modes": [0, 3, 9, 10, 7, 4, 9, 1, 5, 3, 8, 8, 9, 6, 6, 9, 3]}, "mean_frequency_cm-1": 355, "mean_frequency_by_element_cm-1": {"Zn": 168, "Sn": 209, "O": 457}, "debye_temperature_of_the_mean_frequency_K": 681, "widest_gap_cm-1": 18, "branch_groups": [{"branches": 34, "range_cm-1": [0, 299], "kinetic_energy_percent": {"Sn": 44, "Zn": 34, "O": 22}}, {"branches": 44, "range_cm-1": [317, 671], "kinetic_energy_percent": {"O": 92}}], "zero_point_energy_meV_per_atom": 66.0, "vibrational_free_energy_meV_per_atom": {"50 K": 66, "100 K": 64, "200 K": 55, "298 K": 39, "600 K": -47, "1000 K": -217}, "vibrational_entropy_J_per_K_mol_atoms": {"50 K": 1.3, "100 K": 4.8, "200 K": 12.5, "298 K": 19.4, "600 K": 34.4, "1000 K": 46.6}, "isochoric_heat_capacity_J_per_K_mol_atoms": {"50 K": 3.0, "100 K": 7.6, "200 K": 15.0, "298 K": 19.1, "600 K": 23.2, "1000 K": 24.3}, "isochoric_specific_heat_at_298_K_J_per_g_K": 0.404, "mean_on_site_force_constant_N_per_m": {"Zn": 131, "Sn": 431, "O": 215}, "rms_displacement_along_one_axis_at_298_K_Å": {"Zn": 0.082, "Sn": 0.066, "O": 0.078}, "rms_displacement_along_one_axis_at_0_K_Å": {"Zn": 0.042, "Sn": 0.031, "O": 0.053}, "rms_displacement_by_axis_at_298_K_Å": {"Zn": {"c": 0.086, "perpendicular to c": 0.08}, "Sn": {"c": 0.082, "perpendicular to c": 0.057}, "O": {"c": 0.086, "perpendicular to c": 0.074}}}, "structure": {"cell": {"a": 6.249, "c": 9.31}, "sites": [["Zn", "2b", "1/3", "2/3", 0], ["Zn", "2b", "1/3", "2/3", 0.3648], ["Sn", "6c", 0.1641, 0.8359, 0.6609], ["O", "2a", 0, 0, 0.0473], ["O", "2b", "1/3", "2/3", 0.7789], ["O", "6c", 0.1661, 0.8339, 0.267], ["O", "6c", 0.484, 0.516, 0.5357]], "relaxed_in": "r²SCAN", "starting_structure": "a calculated one from the Materials Project"}, "ground_state": {"method": "r²SCAN", "program": "dft", "energy_above_hull_meV_per_atom": 84, "magnetic_order": "none"}, "notes_on_the_results": {"notes": ["The optical frequencies at Γ are without the shift of the longitudinal modes, which takes none above the highest.", "The zone's boundary is listed only where a wave doubles the cell. The softest mode there has 60% of its kinetic energy on Sn, 21% on Zn and 19% on O, and moves the atoms mostly perpendicular to c.", "The remaining notes are on the crystal's structure and ground state.", "Learned potentials relaxed some other structures of this formula and put them higher, and DFT didn't calculate them, so one may still be lower."]}, "run_times": {"this_property": ["r²SCAN single point (26 atoms, 144 k-points): 50 s on 4 vCPUs (AMD EPYC).", "r²SCAN single point, 76 runs: from 18 s (26 atoms, 144 k-points) to 77 s (52 atoms, 72 k-points) on 16 vCPUs (AMD EPYC), summing to 60 min.", "r²SCAN DFPT permittivity and Born charges with their ground state (26 atoms, 75 k-points, further k-points of its own for the field's response): 32 s on 16 vCPUs (AMD EPYC).", "phonopy, phonon spectrum and thermal properties from given force constants (26 atoms): 5 s on 4 vCPUs (AMD EPYC).", "phonopy, phonon density of states from given force constants (26 atoms): 2 s on 4 vCPUs (AMD EPYC).", "phonopy, phonon dispersion from given force constants (26 atoms): 2 s on 4 vCPUs (AMD EPYC).", "Together these used 16 vCPU-hours."]}}